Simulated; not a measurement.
{"material": "amorphous SiO₂/largely crystalline HfO₂ with an oxide layer of 75% Zr and 25% P", "family": "dipole layers between amorphous silica and largely crystalline hafnia", "design": {"dopant": "P", "codopant": "Zr", "share": 75}, "added_cations_1e14_per_cm2": {"P": 1.81, "Zr": 5.44}, "method": "Learned potentials made this structure. NEP89 quenched the two films, and PET-MAD relaxed them, and then, with every mass set to 25 u, melted the middle of the stack at 5000 K, held it at 3200 K for 4.5 ps, cooled it to 1400 K in 9 ps and then to 100 K, and relaxed it. r²SCAN at 500 eV (PAW, Γ point, dipole correction) then relaxed it for up to 12 steps, towards 0.12 eV/Å. Atoms tagged 0 stayed where the potentials put them, and those tagged 2 moved as one body. The undoped stacks' and crystalline oxides' values were calculated beforehand in the DFT code, with the same PAW files. A threshold shift is the vacuum step of a blank, which is the same stack with a layer of HfO₂, less this stack's. In trials with P alone, no chain of bonds joined the silica to the hafnia in 3 of 16 cells. The shift of such a cell is that of two separate faces with the oxide between them, and not of a bonded gate stack.", "check_against_measurements": "This method missed its check: for six elements, differences between mean shifts were 0.32 V off, where 0.25 was allowed and predicting no change gives 0.44. That supports a large change's direction, and not its size. The other quantities are unchecked. No measured shift was compared for P. No measured shift was compared for Zr.", "limits": "There is no silicon channel, gate metal or fixed charge, and the layer was put at the interface by hand. The potentials have no explicit long-range electrostatics. PET-MAD's energies favour large dipoles more than r²SCAN's do, so it probably exaggerates differences between layers. The slab's free faces can set its gap. The melt's height is fixed by an assumed volume for each oxide, which the added thickness mostly repeats.", "note": "This is one small glass. Its step scatters from glass to glass by 0.6 to 1.2 V, depending on the layer, so only the mean of many is a prediction. A state's shares are as the DFT code divides it among the atoms, and another division would give other shares.", "zero_of_the_shifts": "The blank only adds HfO₂ to HfO₂, which should shift nothing, yet its vacuum step lies 0.26 ± 0.05 V from that of the stack with no layer, for an unknown cause. So the zero of these shifts is unsure by about that much, and those from the blank were mostly more negative than the measured ones. This layer's mean shift is negative from the blank and positive from the stack with no layer, so the calculation doesn't show which way it moves a threshold.", "threshold_shift_of_all_cells_V": {"mean": -0.114, "standard_error": 0.075, "cells": 125, "mean_from_the_stack_with_no_layer": 0.138}, "r2SCAN": {"vacuum_step_hafnia_less_silica_eV": -2.231, "slab_gap_eV": 3.736, "highest_filled_state_shares": {"Si": 0.0, "O": 0.95, "Hf": 0.01, "Zr": 0.03, "P": 0.01}, "lowest_empty_state_shares": {"Si": 0.0, "O": 0.39, "Hf": 0.61, "Zr": 0.0, "P": 0.0}, "threshold_shift_V": 0.447, "largest_force_left_eV_per_angstrom": 0.078, "dopants": {"P": {"effective_coordination_number": 3.96, "oxygen_bond_angstrom": 1.537, "share_of_its_oxygens_on_Si": 0.25, "share_of_its_oxygens_on_Hf": 0.38}, "Zr": {"effective_coordination_number": 5.12, "oxygen_bond_angstrom": 2.07, "share_of_its_oxygens_on_Si": 0.17, "share_of_its_oxygens_on_Hf": 0.48}}, "Si_O_Si_bridges": 45, "oxygens_on_one_Si": 6, "O_O_bonds": 0}, "structure_from_the_learned_potentials": {"cell_angstrom": [10.5, 10.5, 30.0], "elements": "Si Si Si O O Si O Si O O O O O Si O Si O Si O O O Si O O Si O O O O O Si Si Si O Si Si O Si O O O O Si O Si O O O O O Si Si O O O Si Si O O O Si O O Si O O O O O O O O O O Hf O Hf Hf Hf O O Hf O O O O O O Hf Hf O Hf Hf O O Hf Hf O O Hf Hf Hf O O O Hf O Hf O Hf Hf O O O O O Hf O O Hf O O O O O O O O O O Hf O O O O O Hf O O Hf O O O Hf O Zr O Zr O Zr O O P Zr O O O O Zr O O P O O Zr O O O O", "tags": "0111111110000101010111011111001000110011111001111100000000010000100101112111222211211221122121221212212121112212111211221111212112112221212222211111111111111111111111111", "positions_angstrom": [[6.223, 4.49, 6.778], [6.279, 4.284, 9.899], [8.594, 2.597, 10.785], [2.232, 1.71, 12.538], [9.648, 7.843, 14.263], [2.43, 5.813, 9.857], [1.138, 5.099, 9.148], [2.556, 2.722, 13.783], [10.35, 5.415, 15.32], [4.187, 0.811, 6.128], [7.568, 8.087, 6.23], [6.368, 3.982, 8.306], [7.666, 4.291, 6.03], [5.112, 7.295, 12.398], [9.73, 7.758, 7.711], [3.106, 0.494, 11.828], [4.166, 2.169, 8.322], [8.04, 0.323, 12.588], [9.373, 4.705, 7.965], [8.512, 1.869, 12.224], [3.78, 10.304, 13.128], [3.066, 9.05, 13.914], [4.89, 8.663, 6.583], [9.492, 9.048, 19.677], [10.408, 8.821, 13.173], [6.307, 5.868, 10.069], [9.682, 3.049, 15.662], [7.261, 10.33, 11.202], [3.679, 10.112, 8.421], [10.27, 10.38, 7.438], [7.5, 0.133, 9.601], [9.988, 9.17, 8.452], [6.169, 7.696, 7.038], [6.127, 0.39, 8.603], [5.309, 7.033, 9.613], [4.112, 4.423, 11.829], [9.416, 6.224, 5.681], [9.2, 7.764, 6.176], [9.997, 3.331, 10.408], [2.748, 4.777, 11.055], [3.394, 9.116, 15.469], [2.076, 7.23, 10.535], [1.322, 8.629, 10.608], [8.571, 9.499, 9.129], [10.389, 3.931, 8.977], [4.94, 7.947, 10.893], [8.287, 1.557, 9.575], [7.558, 3.796, 10.717], [3.89, 6.259, 9.097], [0.071, 8.32, 11.616], [9.216, 4.729, 6.335], [3.746, 9.859, 6.801], [6.428, 7.874, 8.662], [5.076, 3.48, 6.173], [2.205, 9.547, 6.261], [0.645, 10.102, 6.105], [0.906, 2.618, 6.436], [0.977, 9.071, 9.072], [0.717, 1.18, 5.633], [5.025, 3.643, 10.723], [3.995, 2.358, 6.702], [5.842, 6.102, 6.74], [2.51, 2.918, 6.31], [4.596, 0.791, 9.084], [4.196, 0.901, 10.671], [0.59, 2.769, 8.056], [10.373, 3.712, 5.759], [2.119, 9.909, 11.171], [10.183, 8.895, 5.41], [9.456, 10.119, 12.978], [7.081, 0.189, 13.868], [3.709, 3.662, 13.189], [9.763, 4.674, 22.768], [7.396, 4.954, 14.571], [7.74, 4.593, 19.301], [0.334, 9.097, 17.341], [1.014, 0.539, 23.061], [6.263, 8.447, 24.158], [2.759, 3.201, 24.16], [6.263, 9.921, 22.769], [5.708, 2.481, 15.08], [9.753, 2.222, 20.425], [6.263, 1.949, 22.575], [0.946, 0.781, 20.919], [4.542, 8.674, 20.421], [4.511, 1.904, 24.533], [1.013, 1.909, 24.533], [4.448, 1.061, 20.848], [6.335, 1.945, 20.51], [9.763, 3.203, 24.16], [2.764, 9.924, 22.774], [9.987, 7.272, 20.391], [6.26, 3.199, 24.16], [8.338, 6.807, 16.558], [1.013, 7.157, 24.534], [9.766, 8.452, 24.162], [4.372, 10.17, 18.956], [2.763, 1.951, 22.575], [4.907, 5.698, 12.335], [4.513, 0.537, 23.06], [4.511, 5.786, 23.053], [8.131, 10.273, 18.779], [6.266, 7.197, 22.571], [5.791, 3.622, 19.549], [8.009, 1.904, 24.531], [0.88, 9.91, 19.075], [7.303, 4.147, 17.426], [2.576, 2.059, 20.453], [8.014, 7.154, 24.527], [1.012, 5.79, 23.057], [6.122, 7.325, 20.541], [1.009, 4.351, 24.587], [6.244, 6.078, 18.94], [6.24, 0.624, 18.997], [4.477, 6.09, 20.928], [4.512, 4.345, 24.581], [1.104, 4.688, 19.001], [1.107, 5.964, 20.842], [9.769, 1.953, 22.576], [2.764, 8.45, 24.16], [7.595, 1.35, 16.524], [1.286, 3.515, 14.44], [2.744, 8.736, 18.648], [8.034, 0.726, 20.873], [8.011, 4.347, 24.582], [8.098, 6.203, 20.792], [9.765, 9.924, 22.773], [7.061, 8.51, 19.298], [7.954, 3.226, 20.765], [6.262, 4.671, 22.768], [2.837, 7.357, 20.361], [9.839, 0.963, 18.829], [4.514, 7.152, 24.527], [2.762, 7.201, 22.573], [9.774, 7.203, 22.574], [5.096, 9.019, 17.516], [8.012, 5.786, 23.056], [1.171, 8.504, 20.591], [2.76, 4.673, 22.772], [8.013, 0.536, 23.06], [4.515, 9.594, 24.585], [8.012, 9.596, 24.586], [1.015, 9.599, 24.59], [4.512, 4.801, 18.384], [4.269, 3.465, 16.882], [6.496, 10.434, 15.775], [3.832, 7.768, 13.284], [3.336, 7.724, 16.905], [6.625, 7.5, 12.88], [7.719, 6.875, 14.442], [1.751, 6.885, 16.211], [1.121, 4.02, 16.991], [0.356, 4.034, 15.64], [6.637, 7.583, 17.334], [4.817, 6.34, 16.952], [1.429, 9.057, 13.73], [7.778, 9.407, 17.04], [0.967, 3.296, 20.581], [7.634, 3.296, 15.737], [3.012, 3.657, 19.283], [2.852, 6.099, 18.726], [4.494, 2.256, 15.977], [10.399, 6.459, 18.558], [2.6, 0.741, 18.919], [10.377, 7.337, 16.508], [4.723, 0.942, 16.741], [3.221, 2.001, 15.105], [9.651, 3.922, 19.085], [6.416, 8.143, 15.378]]}, "structure_after_r2SCAN": {"cell_angstrom": [10.5, 10.5, 30.0], "elements": "Si Si Si O O Si O Si O O O O O Si O Si O Si O O O Si O O Si O O O O O Si Si Si O Si Si O Si O O O O Si O Si O O O O O Si Si O O O Si Si O O O Si O O Si O O O O O O O O O O Hf O Hf Hf Hf O O Hf O O O O O O Hf Hf O Hf Hf O O Hf Hf O O Hf Hf Hf O O O Hf O Hf O Hf Hf O O O O O Hf O O Hf O O O O O O O O O O Hf O O O O O Hf O O Hf O O O Hf O Zr O Zr O Zr O O P Zr O O O O Zr O O P O O Zr O O O O", "tags": "0111111110000101010111011111001000110011111001111100000000010000100101112111222211211221122121221212212121112212111211221111212112112221212222211111111111111111111111111", "positions_angstrom": [[6.223, 4.49, 6.778], [6.304, 4.287, 9.888], [8.608, 2.586, 10.769], [2.28, 1.646, 12.506], [9.824, 7.795, 14.169], [2.471, 5.78, 9.84], [1.167, 5.068, 9.151], [2.693, 2.652, 13.715], [10.521, 5.348, 15.228], [4.187, 0.811, 6.128], [7.568, 8.087, 6.23], [6.368, 3.982, 8.306], [7.666, 4.291, 6.03], [5.2, 7.26, 12.373], [9.73, 7.758, 7.711], [3.178, 0.468, 11.781], [4.166, 2.169, 8.322], [8.11, 0.289, 12.523], [9.373, 4.705, 7.965], [8.581, 1.84, 12.202], [3.907, 10.29, 13.048], [3.187, 9.075, 13.866], [4.89, 8.663, 6.583], [9.776, 9.056, 19.443], [10.533, 8.833, 13.115], [6.374, 5.869, 10.076], [9.907, 2.958, 15.57], [7.291, 10.324, 11.17], [3.679, 10.112, 8.421], [10.27, 10.38, 7.438], [7.503, 0.14, 9.572], [9.988, 9.17, 8.452], [6.169, 7.696, 7.038], [6.127, 0.39, 8.603], [5.341, 7.001, 9.605], [4.159, 4.416, 11.798], [9.416, 6.224, 5.681], [9.2, 7.764, 6.176], [9.998, 3.346, 10.41], [2.766, 4.804, 11.097], [3.542, 9.214, 15.409], [2.155, 7.227, 10.459], [1.398, 8.613, 10.562], [8.571, 9.499, 9.129], [10.389, 3.931, 8.977], [4.956, 7.91, 10.884], [8.298, 1.563, 9.548], [7.541, 3.758, 10.746], [3.95, 6.187, 9.088], [0.172, 8.292, 11.587], [9.216, 4.729, 6.335], [3.746, 9.859, 6.801], [6.428, 7.874, 8.662], [5.076, 3.48, 6.173], [2.205, 9.547, 6.261], [0.645, 10.102, 6.105], [0.906, 2.618, 6.436], [0.977, 9.071, 9.072], [0.717, 1.18, 5.633], [5.018, 3.663, 10.648], [3.995, 2.358, 6.702], [5.842, 6.102, 6.74], [2.51, 2.918, 6.31], [4.596, 0.791, 9.084], [4.262, 0.927, 10.663], [0.59, 2.769, 8.056], [10.373, 3.712, 5.759], [2.217, 9.879, 11.111], [10.183, 8.895, 5.41], [9.528, 10.088, 12.925], [7.146, 0.146, 13.788], [3.861, 3.548, 13.111], [10.056, 4.668, 22.511], [7.64, 4.833, 14.383], [8.022, 4.567, 19.062], [0.567, 9.06, 17.121], [1.307, 0.533, 22.804], [6.556, 8.442, 23.901], [3.052, 3.195, 23.903], [6.556, 9.916, 22.512], [5.868, 2.432, 14.947], [10.027, 2.194, 20.17], [6.555, 1.943, 22.318], [1.228, 0.768, 20.676], [4.833, 8.651, 20.151], [4.804, 1.899, 24.276], [1.306, 1.904, 24.276], [4.724, 1.035, 20.589], [6.619, 1.91, 20.255], [10.056, 3.197, 23.904], [3.057, 9.918, 22.518], [10.254, 7.283, 20.146], [6.553, 3.194, 23.903], [8.551, 6.703, 16.359], [1.306, 7.152, 24.277], [10.059, 8.446, 23.905], [4.633, 10.189, 18.675], [3.056, 1.946, 22.318], [4.953, 5.669, 12.357], [4.805, 0.532, 22.803], [4.803, 5.78, 22.797], [8.423, 10.257, 18.476], [6.559, 7.192, 22.314], [6.058, 3.593, 19.334], [8.302, 1.899, 24.275], [1.154, 9.905, 18.82], [7.54, 4.06, 17.212], [2.853, 2.049, 20.209], [8.307, 7.149, 24.27], [1.305, 5.785, 22.801], [6.408, 7.317, 20.294], [1.302, 4.346, 24.33], [6.53, 6.046, 18.722], [6.533, 0.561, 18.776], [4.755, 6.064, 20.664], [4.804, 4.34, 24.324], [1.37, 4.684, 18.817], [1.376, 5.964, 20.61], [10.062, 1.948, 22.32], [3.056, 8.444, 23.903], [7.772, 1.246, 16.414], [1.456, 3.504, 14.318], [3.027, 8.748, 18.412], [8.336, 0.714, 20.624], [8.304, 4.341, 24.326], [8.387, 6.182, 20.561], [10.058, 9.918, 22.517], [7.368, 8.479, 19.06], [8.23, 3.195, 20.508], [6.555, 4.666, 22.511], [3.123, 7.373, 20.119], [10.13, 0.957, 18.566], [4.807, 7.147, 24.27], [3.054, 7.195, 22.316], [10.066, 7.198, 22.317], [5.392, 9.014, 17.258], [8.304, 5.78, 22.799], [1.452, 8.496, 20.34], [3.052, 4.668, 22.515], [8.305, 0.53, 22.804], [4.808, 9.589, 24.328], [8.304, 9.59, 24.329], [1.308, 9.594, 24.333], [4.779, 4.803, 18.214], [4.461, 3.459, 16.735], [6.641, 10.307, 15.678], [3.967, 7.764, 13.314], [3.563, 7.674, 16.697], [6.757, 7.414, 12.745], [7.914, 6.76, 14.243], [1.984, 6.891, 15.928], [1.375, 3.968, 16.841], [0.55, 3.976, 15.534], [6.904, 7.513, 17.13], [5.067, 6.311, 16.766], [1.547, 9.105, 13.677], [8.069, 9.308, 16.783], [1.235, 3.275, 20.358], [7.847, 3.168, 15.546], [3.282, 3.688, 19.116], [3.094, 6.121, 18.484], [4.672, 2.23, 15.862], [10.647, 6.443, 18.336], [2.857, 0.754, 18.67], [10.598, 7.301, 16.29], [4.916, 0.942, 16.671], [3.373, 1.945, 15.037], [9.927, 3.912, 18.862], [6.619, 8.043, 15.187]]}, "run_times": ["melt and quench of 2 cells with the learned potential PET-MAD, 64 runs (169 atoms): 2,249 to 5,240 s each on 4 vCPUs (AMD EPYC, Intel Xeon).", "r²SCAN relaxation, 126 runs (169 atoms): 118 to 813 s each on 16 vCPUs (AMD EPYC, Intel Xeon).", "HSE06 single point, 3 runs (169 atoms): 500 to 731 s each on 16 vCPUs (AMD EPYC)."]}